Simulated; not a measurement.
{"series": "Loss of an alkene from OEt in MCl2(OEt), in the gas", "what_changes": "the central atom, M", "about": "These values are gathered from the members' own records, and the series may have further members that aren't given here. A pair of members is compared in the methods that have both. The methods disagree on it if two put it in opposite orders, each by more than any stated margin, and it's otherwise too close to tell if one is within that margin. Signs are counted likewise. A percentage is null where the mean size is within the margin. Agreement between methods doesn't show that they're right.", "quantities": [{"quantity": "the reaction's enthalpy at 298 K, in kJ/mol", "methods_and_checks": ["Single points, in Gaussian bases, on PBE0-D3(BJ) structures, with shared vibrational and spin–orbit terms. CCSD(T) is in a triple-zeta basis, with MP2's correction to quadruple zeta. A member may never have been made. The check that follows covers only the members that are marked as within it. On 16 measured enthalpies of reductive elimination (of H2, CH4, SiH4 or a halogen, mostly from groups 13 and 14), ωB97M-V is off by a mean of 11 kJ/mol (3.7%), and passes the marks that were set beforehand."], "members": [{"member": "BCl2(OEt)", "ωB97M-V": 63.6, "PBE0-D3(BJ)": 75.0, "r²SCAN-D4": 68.9, "ωB97M(2)": 65.6, "CCSD(T)": 59.5}, {"member": "AlCl2(OEt)", "ωB97M-V": 53.2, "PBE0-D3(BJ)": 66.2, "r²SCAN-D4": 59.2, "ωB97M(2)": 54.4, "CCSD(T)": 47.8}, {"member": "InCl2(OEt)", "ωB97M-V": 53.4, "PBE0-D3(BJ)": 66.9, "r²SCAN-D4": 61.5, "ωB97M(2)": 55.4, "CCSD(T)": 50.2}], "agreement": {"margin": 4.0, "all methods": {"on_each_member's_sign": {"agree": 3, "disagree": 0}, "on_each_pair's_order": {"agree": 2, "disagree": 0, "too_close_to_tell": 1}}, "PBE0-D3(BJ) against ωB97M-V": {"on_each_member's_sign": {"agree": 3, "disagree": 0}, "on_each_pair's_order": {"agree": 2, "disagree": 0, "too_close_to_tell": 1}, "mean_difference": 12.6, "mean_absolute_difference_as_percent_of_the_mean_size": 22.3, "mean_absolute_difference_in_changes_between_members_as_percent_of_their_mean_size": 20.2}, "r²SCAN-D4 against ωB97M-V": {"on_each_member's_sign": {"agree": 3, "disagree": 0}, "on_each_pair's_order": {"agree": 2, "disagree": 0, "too_close_to_tell": 1}, "mean_difference": 6.47, "mean_absolute_difference_as_percent_of_the_mean_size": 11.4, "mean_absolute_difference_in_changes_between_members_as_percent_of_their_mean_size": 26.9}, "ωB97M(2) against ωB97M-V": {"on_each_member's_sign": {"agree": 3, "disagree": 0}, "on_each_pair's_order": {"agree": 2, "disagree": 0, "too_close_to_tell": 1}, "mean_difference": 1.73, "mean_absolute_difference_as_percent_of_the_mean_size": 3.1, "mean_absolute_difference_in_changes_between_members_as_percent_of_their_mean_size": 7.7}, "CCSD(T) against ωB97M-V": {"on_each_member's_sign": {"agree": 3, "disagree": 0}, "on_each_pair's_order": {"agree": 2, "disagree": 0, "too_close_to_tell": 1}, "mean_difference": -4.23, "mean_absolute_difference_as_percent_of_the_mean_size": 7.5, "mean_absolute_difference_in_changes_between_members_as_percent_of_their_mean_size": 21.2}}}, {"quantity": "the saddle point's enthalpy over the separate reactants at 298 K, in kJ/mol", "methods_and_checks": ["Single points, in Gaussian bases, on PBE0-D3(BJ) structures, with shared vibrational and spin–orbit terms. CCSD(T) is in a triple-zeta basis, with MP2's correction to quadruple zeta. A member may never have been made. The check that follows covers only the members that are marked as within it. A check on 9 measured activation energies (of β-hydride elimination from alkyls of B, Al and Ga, and of the decay of SiH4, Si2H6 and GeH4) missed its marks, as only 5 gave a saddle in PBE0. With ωB97M-V added for such saddles, 9 of the same cases give one, and ωB97M-V is off by a mean of 10 kJ/mol (6.3%), and most on Si2H6, whose saddle lies under its products. Its changes between like molecules are 83% off, and too few are clear for a verdict."], "members": [{"member": "BCl2(OEt)", "ωB97M-V": 249.6, "PBE0-D3(BJ)": 246.3, "r²SCAN-D4": 230.6, "ωB97M(2)": 253.0, "CCSD(T)": 256.1}, {"member": "AlCl2(OEt)", "ωB97M-V": 258.5, "PBE0-D3(BJ)": 256.1, "r²SCAN-D4": 241.0, "ωB97M(2)": 259.5, "CCSD(T)": 263.9}, {"member": "InCl2(OEt)", "ωB97M-V": 252.8, "PBE0-D3(BJ)": 236.5, "r²SCAN-D4": 222.0, "ωB97M(2)": 252.2, "CCSD(T)": 250.7}], "agreement": {"margin": 4.0, "all methods": {"on_each_member's_sign": {"agree": 3, "disagree": 0}, "on_each_pair's_order": {"agree": 2, "disagree": 0, "too_close_to_tell": 1}}, "PBE0-D3(BJ) against ωB97M-V": {"on_each_member's_sign": {"agree": 3, "disagree": 0}, "on_each_pair's_order": {"agree": 2, "disagree": 0, "too_close_to_tell": 1}, "mean_difference": -7.33, "mean_absolute_difference_as_percent_of_the_mean_size": 2.9, "mean_absolute_difference_in_changes_between_members_as_percent_of_their_mean_size": 156.2}, "r²SCAN-D4 against ωB97M-V": {"on_each_member's_sign": {"agree": 3, "disagree": 0}, "on_each_pair's_order": {"agree": 2, "disagree": 0, "too_close_to_tell": 1}, "mean_difference": -22.4, "mean_absolute_difference_as_percent_of_the_mean_size": 8.8, "mean_absolute_difference_in_changes_between_members_as_percent_of_their_mean_size": 149.4}, "ωB97M(2) against ωB97M-V": {"on_each_member's_sign": {"agree": 3, "disagree": 0}, "on_each_pair's_order": {"agree": 2, "disagree": 0, "too_close_to_tell": 1}, "mean_difference": 1.27, "mean_absolute_difference_as_percent_of_the_mean_size": 0.7, "mean_absolute_difference_in_changes_between_members_as_percent_of_their_mean_size": 44.9}, "CCSD(T) against ωB97M-V": {"on_each_member's_sign": {"agree": 3, "disagree": 0}, "on_each_pair's_order": {"agree": 2, "disagree": 0, "too_close_to_tell": 1}, "mean_difference": 3.27, "mean_absolute_difference_as_percent_of_the_mean_size": 1.8, "mean_absolute_difference_in_changes_between_members_as_percent_of_their_mean_size": 96.6}}}]}